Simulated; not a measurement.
{"formula": "BaCa2(PO4)2", "space_group": "R-3", "property": "elastic stiffness", "method": {"name": "r²SCAN, from the stresses under strains of about 1% with the atoms relaxed, at 0 K", "program": "dft", "known_error": "In our tests of r²SCAN on semiconductors and insulators without moments, the bulk modulus was typically 6% from the measured one (167 crystals), and the shear modulus 4%, mostly too high (57)."}, "notes": ["The constants are the independent ones, in Voigt's notation, with x along a and y in the plane of a and b.", "The first three moduli are a polycrystal's, as Hill's means of Reuss's and Voigt's bounds, and they give the sound speeds and the Debye temperature. The hydrostatic bulk modulus is a single crystal's, in the limit of zero pressure. The minimum conductivity is Cahill's estimate of what vibrations alone would carry in the same solid fully disordered, at high temperature, and isn't the crystal's.", "An elastically stable crystal can still have unstable vibrations.", "The remaining notes are on the crystal's structure and ground state.", "The gap in r²SCAN is typically 20 to 30% too narrow, by our tests."], "caution": "Some of these results are doubtful; see the notes after them.", "values": {"bulk_modulus_GPa": 88.4, "shear_modulus_GPa": 34.0, "young_modulus_GPa": 90.3, "poisson_ratio": 0.33, "elastically_stable": true, "elastic_constants_GPa": {"C11": 143, "C12": 68.5, "C13": 58.1, "C33": 140, "C44": 44.7, "C14": -25.9, "C15": -3.0}, "density_g_per_cm3": 4.15, "hydrostatic_bulk_modulus_GPa": 88.3, "bulk_modulus_bounds_GPa": [88.3, 88.5], "shear_modulus_bounds_GPa": [26.4, 41.5], "universal_anisotropy_index": 2.9, "bulk_over_shear_modulus": 2.6, "young_moduli_along_x_y_z_GPa": [69.7, 69.7, 108], "linear_compressibilities_along_x_y_z_per_TPa": [3.58, 3.58, 4.16], "longitudinal_sound_speed_km_per_s": 5.68, "transverse_sound_speed_km_per_s": 2.86, "mean_sound_speed_km_per_s": 3.21, "debye_temperature_K": 411, "minimum_lattice_thermal_conductivity_W_per_m_K": 1.2}, "structure": {"cell": {"a": 5.35, "c": 19.74}, "sites": [["Ba", "3a", 0, 0, 0], ["Ca", "6c", 0, 0, 0.2046], ["P", "6c", 0, 0, 0.4114], ["O", "6c", 0, 0, 0.3336], ["O", "18f", 0.0281, 0.4472, 0.2284]], "relaxed_in": "r²SCAN", "starting_structure": "a calculated one from the Open Quantum Materials Database"}, "ground_state": {"method": "r²SCAN", "program": "dft", "energy_above_hull_meV_per_atom": 40, "magnetic_order": "none"}, "notes_on_the_results": {"notes": ["The crystal is so anisotropic that its polycrystal's shear modulus, and what follows from that, is only a rough guide."]}, "run_times": {"this_property": ["r²SCAN relaxation in a fixed cell for the elastic constants, 5 runs (13 atoms, 196 k-points): from 7 s (1 step) to 18 s (5 steps) on 16 vCPUs, summing to 74 s."]}}